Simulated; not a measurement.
{"formula": "C7H14AgF3O3S4Si", "space_group": "P2_1", "property": "surface energy and band edges", "of": {"face": "(1 0 -1)", "termination": "F, with 2 H (out of H4F) at 0.63 Å, half a plane of H2C4O2 at 1.13 Å, O at 1.52 Å, H2F (out of H4F) at 1.69 Å, SF at 1.87 Å, S at 2.11 Å, C at 2.19 Å and 2 H at 2.66 Å beneath it as cut"}, "method": {"name": "r²SCAN+rVV10 on a slab, with HSE06 for the band edges that are marked so", "program": "dft", "known_error": "In our tests on ten faces, ionisation energies were on average 0.4 eV off in HSE06 and 0.8 in r²SCAN, and up to 1.1 and 1.7 too low (MgO), and seven faces' affinities 0.3 and 0.4 eV off on average, and up to 0.9 and 1.2; the surface energy is untested."}, "notes": ["Layers, chains or molecules can stay where the learned potential left them, with forces under the limit, so the outer atoms' moves are unsure.", "The cut isn't flat, but goes round some atoms.", "The cut breaks 1.6 Ag–O (2.67 Å) bonds per nm², for the two new faces together.", "The slab is bare and stoichiometric. A learned potential (PET-OMat) chose its cut and starting positions, from which r²SCAN+rVV10 relaxed it, with its middle held. A reconstruction may have been missed.", "The remaining notes are on the crystal's structure and ground state.", "r²SCAN+rVV10 puts Cu's and Ag's filled d levels too high, so such a compound's gap is typically 0.6 to 1.1 eV too narrow, and can close."], "structure": {"cell": {"a": 6.582, "b": 8.467, "c": 13.326, "beta": 92.42}, "sites": [["Ag", "2a", 0.2177, -0.0059, 0.0885], ["H", "2a", 0.0151, 0.8913, 0.5428], ["H", "2a", 0.0192, 0.6243, 0.2747], ["H", "2a", 0.0944, 0.2225, 0.515], ["H", "2a", 0.0987, 0.5012, 0.1087], ["H", "2a", 0.1615, 0.4125, 0.5603], ["H", "2a", 0.1587, 0.1135, 0.322], ["H", "2a", 0.2693, 0.5823, 0.0217], ["H", "2a", 0.2817, 0.1341, 0.8705], ["H", "2a", 0.345, 0.5846, 0.4426], ["H", "2a", 0.3499, 0.3143, 0.9318], ["H", "2a", 0.3412, 0.0898, 0.4218], ["H", "2a", 0.3964, 0.0269, 0.3004], ["H", "2a", 0.5154, 0.7067, 0.3786], ["H", "2a", 0.4509, 0.7541, 0.5024], ["Si", "2a", 0.1783, 0.8346, 0.3832], ["C", "2a", 0.0357, 0.3407, 0.5295], ["C", "2a", 0.073, 0.7442, 0.2597], ["C", "2a", 0.1546, 0.6099, 0.0758], ["C", "2a", 0.2249, 0.2476, 0.8957], ["C", "2a", 0.275, 0.8171, 0.7479], ["C", "2a", 0.2753, 0.0344, 0.3539], ["C", "2a", 0.3916, 0.7068, 0.4307], ["O", "2a", 0.3411, 0.3168, 0.1944], ["O", "2a", 0.4099, 0.8972, 0.9275], ["O", "2a", 0.4372, 0.6197, 0.8788], ["S", "2a", 0.0456, 0.2139, 0.994], ["S", "2a", 0.1332, 0.3649, 0.7904], ["S", "2a", 0.2785, 0.7263, 0.1739], ["S", "2a", 0.4679, 0.7848, 0.851], ["F", "2a", 0.0865, 0.8087, 0.781], ["F", "2a", 0.2987, 0.9613, 0.7075], ["F", "2a", 0.2919, 0.7104, 0.6749]], "relaxed_in": "r²SCAN+rVV10", "starting_structure": "a measured one from the Crystallography Open Database", "slab": {"atoms": 198, "thickness_A": 18.0, "surface_cell": {"a": 8.47, "b": 14.61, "gamma": 90.0}}}, "values": {"surface_energy_J_per_m2": 0.15, "ionisation_energy_eV": 5.73, "electron_affinity_eV": 2.07, "ionisation_energy_hse06_eV": 6.33, "electron_affinity_hse06_eV": 1.62, "gap_at_face_eV": 3.66, "tensile_surface_stress_averaged_over_directions_N_per_m": 0.0, "outer_atoms_move_out_from_slab_middle_A": {"F": 0.09}}, "ground_state": {"method": "r²SCAN+rVV10", "program": "dft", "energy_above_hull_meV_per_atom": 321, "magnetic_order": "none"}, "notes_on_the_results": {"notes": ["The remaining notes are on the crystal's structure and ground state.", "Its volume ends 7% smaller than in the measured structure from which it began. The calculation leaves out thermal and zero-point expansion."]}, "run_times": {"this_property": ["The learned potential PET-OMat, first guess at the structure, which DFT may not use (66 atoms): 37 s on 4 vCPUs (AMD EPYC).", "The learned potential PET-OMat, screening and relaxations of candidate slabs, 8 runs: from 10 s (at most 128 atoms) to 29 min (at most 200 atoms, 11 faces) on 16 vCPUs, summing to 59 min.", "r²SCAN+rVV10 relaxation in a fixed cell, 4 runs (cell with vacuum): from 73 s (66 atoms, 6 k-points, 11 steps) to 3.0 min (198 atoms, 4 k-points, 12 steps) on 16 vCPUs (AMD EPYC), summing to 8.6 min.", "r²SCAN+rVV10 single point, 15 runs: from 15 s (66 atoms, 4 k-points, cell with vacuum) to 13 min (264 atoms, 27 k-points, cell with vacuum) on 16 vCPUs, summing to 36 min.", "r²SCAN+rVV10 single point (330 atoms, 24 k-points, cell with vacuum): 18 min on 32 vCPUs (Intel Xeon).", "r²SCAN+rVV10 single point with band energies, 4 runs: from 11 s (66 atoms, 8 k-points, bands at 1 k-point) to 3.2 min (198 atoms, 6 k-points, bands at 14 k-points, cell with vacuum) on 16 vCPUs (AMD EPYC), summing to 5.1 min.", "HSE06 single point with band energies (66 atoms, 8 k-points, bands at 1 k-point): 37 s on 32 vCPUs (AMD EPYC).", "HSE06 single point, 2 runs (cell with vacuum): 39 s (66 atoms, 4 k-points) and 1.7 min (132 atoms, 2 k-points) on 16 vCPUs (AMD EPYC).", "Together these used 40 vCPU-hours.", "These runs were for 4 cuts of its faces together."]}}